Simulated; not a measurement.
{"formula": "ScZrCoGe2", "space_group": "C2/m", "property": "Bader charges", "method": {"name": "r²SCAN, with Bader's analysis of the density", "program": "our DFT code", "known_error": "In our tests on over 100 crystals, our DFT code's and VASP's mean charges of an element differed by 0.01 e in the median, and by about 0.3 e at most, in perchlorates, where our DFT code's match a calculation with all the electrons."}, "notes": ["Sites are numbered by element in the order of the structure's list, and are given only where an element's atoms differ by 0.05 e or more.", "A Bader charge is not an oxidation state: in a salt it's usually smaller, and in an alloy it also counts how the atoms share the space.", "Our own script averages the atoms' charges, and gives any maximum of the density on a bond between two like atoms of a non-metal or metalloid to those atoms.", "Electrons between the atoms, as in an electride, count as an atom's unless the density has a maximum there.", "The remaining notes are on the crystal's structure and ground state.", "r²SCAN puts the magnetic metals Cr, Fe and Co too low in energy beside many of their compounds, so one that has been made can seem unstable, most of all where that element is among its competing phases.", "r²SCAN can give a metal moments that are too large, or that the real one lacks, and can choose the wrong order."], "caution": "The crystal's structure or ground state is in some doubt; see the notes after the results.", "structure": {"cell": {"a": 9.99, "b": 3.993, "c": 9.597, "beta": 118.36}, "sites": [["Sc", "4i", 0.0031, 0, 0.3299], ["Zr", "4i", 0.1834, 0, 0.0978], ["Co", "4i", 0.2771, 0, 0.6281], ["Ge", "4i", 0.3521, 0, 0.4257], ["Ge", "4i", 0.4832, 0, 0.1278]], "relaxed_in": "r²SCAN", "starting_structure": "a calculated one from the Open Quantum Materials Database"}, "values": {"mean_charges_e": {"Sc": 1.54, "Zr": 1.31, "Co": -0.52, "Ge": -1.17}, "charges_of_unlike_sites_e": {"Ge1": -0.84, "Ge2": -1.49}, "mean_basin_volumes_Å3": {"Sc": 10.9, "Zr": 16.6, "Co": 14.7, "Ge": 21.0}}, "ground_state": {"method": "r²SCAN", "program": "our DFT code", "energy_above_hull_meV_per_atom": 5, "magnetic_order": "antiferromagnetic"}, "notes_on_the_results": {"notes": ["The remaining notes are on the crystal's structure and ground state.", "In its magnetic order, a distortion strains the crystal by up to 0.2%, which is averaged out in the structure that is given."]}, "run_times": {"this_property": ["Our DFT code, r²SCAN single point with Bader charges (20 atoms, 400 k-points, spin-polarised): 3.4 min on 16 vCPUs (AMD EPYC)."]}}